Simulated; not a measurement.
{"property": "migration barrier of a dopant or an impurity", "host": "ZnO", "host_structure": "wurtzite", "guest": "Ga", "defect": "interstitial Ga", "charge": 3, "unpaired_electrons": 0, "choice_of_charge": "A rough first look in r²SCAN tried the charges +3 and +1, and set aside +1, for which it had no lowest form that held its carriers. This one was taken as the only one left. It needn't be the stable one at a given Fermi level.", "definition": "The highest point of the lowest path that was found on which the guest can travel without end in at least one direction, counted from the defect's lowest form (a form is a relaxed local minimum), at a fixed charge and spin. As for diffusion in equilibrium, the path needn't pass through that form, though a guest that starts there has to get out of it first. The guest may take a host atom's site while that atom stays beside it (within 3.3 Å for the lowest form, unless the path has a lower one, and about 4.7 Å on the way, or 0.3 Å more in the larger cell). It leaves out the energy to form the defect, and any trapping at others.", "method": "Plane-wave PAW DFT in our DFT code, on the host's r²SCAN lattice, with the supercell fixed and all atoms free. Forms were relaxed from many starts and joined by climbing-image elastic bands, in r²SCAN at 420 eV, in 96 sites with one mean-value k-point. The search then went on from its low forms and hops in 300 sites with one mean-value k-point. In all it took 136 relaxations and 115 bands in r²SCAN. r²SCAN's barrier is from single points on the deciding structures, at 520 eV with 2×2×2 k-points. HSE06's adds to each of those the change from r²SCAN to HSE06 in the 96-site cell, where both relaxed the forms and the bands. HSE06 had no search of its own. The barrier has no spin polarisation. Single points at 420 eV, with the searches' k-points, then tested the lowest form and the highest saddle against r²SCAN's triplet and, if that lay under 2.5 eV above, against a start with opposite spins. Warnings about magnetism can come from those. A charged cell has a uniform background, and no correction, which would nearly cancel in a barrier. There is no zero-point, thermal, spin–orbit or added dispersion term.", "known_errors": "Against measured barriers of interstitials, r²SCAN missed 13 in covalent semiconductors, mostly silicon, by 0.11 eV on average (at worst 0.75 too low); 5 of H, Li and He in TiO₂, SnO₂ and In₂O₃ by 0.42 eV on average (at worst 1.15 too low); and 10 loosely measured ones, most in nitrides, by 0.43 eV on average (at worst 1.15 too low). HSE06 did about as well. None was of a halogen or in HfO₂, ZrO₂ or Al₂O₃, and a measured barrier can include trapping or be along a harder direction. The search can miss a lower form or path. A second one, with other random starts and twice the effort, moved 3 of 97 barriers by over 0.1 eV. VASP, on the same structures, came within 0.02 eV of 18 r²SCAN barriers of closed-shell defects in hosts with a gap, on average, and 0.11 at worst.", "doubts": ["Some of these results are doubtful; see the notes after them."], "migration_barrier_eV": {"r2SCAN": 1.34, "HSE06": 1.4}, "r2SCAN_barrier_is_for_travel": "within the (0 0 1) plane", "directions": {"about": "These are r²SCAN's as relaxed, and those by extent count from form A. Directions and planes are in the conventional cell, and stand for their equivalents, which together may span more dimensions than one path does. All but the lowest had a lighter search, and so are upper bounds.", "r2SCAN_barriers_by_extent_of_travel_eV": {"within the (0 0 1) plane": 1.34, "in all three dimensions": 1.56}, "if_it_never_rests_on_a_host_site": {"r2SCAN_barrier_eV": 1.01, "from_a_form_whose_r2SCAN_energy_is_eV": 0.54, "which_is": "Ga 1.0 Å from a site of Zn, with a displaced Zn atom 2.6 Å from it. Nearest to the guest are 4 O at 1.81 to 1.93 Å."}}, "path": {"about": "Structures and energies here are r²SCAN's as relaxed, before the final single points, and energies count from form A. A letter stands for all of a form's copies by symmetry, and a hop may be taken either way. Up to five of the lowest forms are listed, with those on the path. Other atoms than those named may lie well off their sites.", "forms": {"A": {"r2SCAN_energy_eV": 0.0, "is": "Ga on a site of Zn, with a displaced Zn atom 2.7 Å from it. Nearest to the guest are 4 O at 1.84 to 1.91 Å."}, "B": {"r2SCAN_energy_eV": 0.02, "is": "Ga on a site of Zn, with a displaced Zn atom 3.0 Å from it. Nearest to the guest are 4 O at 1.85 to 1.89 Å."}, "C": {"r2SCAN_energy_eV": 0.3, "is": "Ga on a site of Zn, with a displaced Zn atom 2.7 Å from it. Nearest to the guest are 4 O at 1.82 to 1.90 Å."}, "D": {"r2SCAN_energy_eV": 0.42, "is": "Ga on a site of Zn, with a displaced Zn atom 2.6 Å from it. Nearest to the guest are 4 O at 1.81 to 1.93 Å."}, "E": {"r2SCAN_energy_eV": 0.54, "is": "Ga 1.0 Å from a site of Zn, with a displaced Zn atom 2.6 Å from it. Nearest to the guest are 4 O at 1.81 to 1.93 Å."}, "F": {"r2SCAN_energy_eV": 0.96, "is": "Ga between the sites. Nearest to the guest are 5 O at 1.85 to 2.03 Å."}}, "hops": [{"hop": 1, "between": ["F", "A"], "largest_moves": "Zn by 1.9 Å and Ga by 1.6 Å", "r2SCAN_energies_along_it_eV": [0.96, 1.04, 1.27, 1.34, 0.99, 0.27, 0.0], "is_the_highest": true}, {"hop": 2, "between": ["F", "F"], "largest_moves": "Zn by 0.8 Å, Zn by 0.8 Å and Ga by 0.7 Å", "r2SCAN_energies_along_it_eV": [0.96, 1.03, 1.12, 1.08, 0.96]}, {"hop": 3, "between": ["A", "A"], "largest_moves": "Zn by 0.8 Å, Zn by 0.8 Å and Zn by 0.8 Å", "r2SCAN_energies_along_it_eV": [0.0, 0.08, 0.12, 0.08, 0.0]}], "a_sequence_of_hops_that_repeats": [1, 2, 1, 3], "at_the_highest_saddle": "Nearest to the guest are 3 O at 1.81 to 1.87 Å."}, "r2SCAN_as_relaxed_by_sites_in_the_supercell_eV": {"96": 1.36, "300": 1.34, "96, for the larger cell's form and saddle": 1.32}, "structures": {"about": "The cells are the host's r²SCAN ones. The atoms are those within 4.5 Å of the guest, in Å from it, as r²SCAN relaxed them. The saddle needn't lie beside the lowest form.", "space_group": "P6_3mc (186)", "conventional_cell_ang": [[3.235, 0.0, 0.0], [-1.618, 2.802, 0.0], [0.0, 0.0, 5.211]], "supercell_ang": [[0.0, 0.0, -15.634], [8.088, -14.008, 0.0], [-8.088, -14.008, 0.0]], "lowest_form": ["Ga 0.00 0.00 0.00", "O -0.05 -0.02 1.84", "O 1.48 0.83 -0.73", "O -0.13 -1.79 -0.56", "O -1.57 0.73 -0.80", "Zn -1.40 -1.30 -1.95", "Zn 1.62 0.92 2.52", "Zn -1.72 0.91 2.53", "Zn -0.04 -1.95 2.53", "Zn 1.57 2.79 -0.15", "Zn 3.22 -0.08 -0.14", "Zn -1.68 2.77 -0.16", "Zn 1.52 0.84 -2.76", "Zn 1.57 -2.87 -0.16", "O -0.17 -0.15 -3.32", "Zn -3.36 -0.05 -0.10", "Zn -1.73 -3.01 0.06", "Zn -1.75 1.05 -2.89", "O 1.55 2.74 1.81", "O 3.16 -0.06 1.82", "O -1.68 2.72 1.79", "O 1.54 -2.84 1.81", "O -0.07 3.65 -0.80", "O -3.28 -0.07 1.83", "O -3.15 -1.89 -0.90", "O 3.15 -1.93 -0.81", "O -1.69 -2.86 1.95", "Zn 0.14 -2.07 -3.74", "Zn -0.06 3.69 2.44", "Zn 3.18 -1.94 2.45"], "highest_saddle": ["Ga 0.00 0.00 0.00", "O 0.68 0.64 1.55", "O 0.65 -1.20 -1.21", "O -0.86 1.40 -0.89", "O -0.81 -1.77 1.15", "Zn -1.06 -2.33 -0.77", "Zn 0.83 -1.31 2.24", "Zn 0.60 1.97 -2.00", "Zn -2.74 0.63 -0.62", "Zn -1.00 1.67 2.16", "O -2.53 0.71 1.35", "O -2.57 -1.20 -1.28", "Zn 2.35 -2.15 -0.62", "O 2.40 1.70 -1.41", "O 2.34 -2.11 1.35", "Zn -2.55 -1.16 1.99", "Zn 0.71 -1.13 -3.24", "Zn 2.37 1.63 2.01", "Zn -1.03 3.52 -0.44", "O 0.73 0.83 -3.73", "O -0.92 3.49 1.47", "Zn 3.92 0.66 -0.66", "O 3.92 0.68 1.31", "O 3.93 -1.20 -1.27", "Zn 2.45 3.51 -0.57", "Zn -2.58 -1.23 -3.27", "O 0.72 -1.19 4.12", "O 0.66 4.12 -1.33", "O 2.33 3.48 1.37", "O -0.92 -4.11 -1.33", "O -0.89 -2.08 -3.82", "Zn -1.07 1.60 -4.02", "O -0.92 1.62 4.09", "Zn -0.89 -3.96 1.93"]}, "notes_on_the_results": {"doubts": ["In r²SCAN a form with the displaced host atom further from the guest, or the host further rearranged, lies up to 0.3 eV below the lowest compact form. It isn't the zero here, so the barrier may be too low by that much, or the defect may break up before it travels."]}, "warnings_in_any_run_including_those_set_aside": {"cutoff_below_recommended": "The cutoff of 420 eV is below the recommended 500 eV.", "neb_end_point": "The first end point is at least 0.095 eV higher than another geometry on the same side of the energy maximum, so the barrier from this end point is underestimated.", "barrier_in_doubt": "Irregular forces or failed SCFs left it unclear whether the highest-energy image is a first-order saddle point.", "lost_moment": "An atom or the cell lost its initial magnetic moment."}, "run_times": ["a first look at one charge, with several r²SCAN relaxations side by side, in our DFT code (97 atoms): 208 s on 16 vCPUs (AMD EPYC).", "a stretch of the search, which is many r²SCAN relaxations and elastic bands, in our DFT code, 7 runs (97 to 301 atoms): 942 to 7,852 s each on 16 vCPUs (AMD EPYC).", "r²SCAN single point, in our DFT code, 2 runs (97 atoms): 23 to 24 s each on 16 vCPUs (AMD EPYC).", "r²SCAN single point, at the higher cutoff and on the finer mesh, in our DFT code, 3 runs (301 atoms): 409 to 561 s each on 16 vCPUs (AMD EPYC).", "relaxations in r²SCAN and then in HSE06, in our DFT code, 2 runs (97 atoms): 84 to 87 s each on 16 vCPUs (AMD EPYC).", "elastic bands in r²SCAN and then in HSE06, with their ends' relaxations, in our DFT code (97 atoms): 504 s on 16 vCPUs (AMD EPYC).", "HSE06 single point, in our DFT code (97 atoms): 108 s on 16 vCPUs (AMD EPYC).", "r²SCAN single points that test a closed shell against spin-polarised states, in our DFT code (301 atoms): 675 s on 16 vCPUs (AMD EPYC).", "r²SCAN and HSE06 single points that test a closed shell against spin-polarised states, in our DFT code, 2 runs (97 atoms): 441 to 483 s each on 16 vCPUs (AMD EPYC)."]}